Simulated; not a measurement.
{"formula": "Ta6O13(TeO3)2", "space_group": "P6_3/m", "property": "point defect", "of": {"defect": "W on Ta's site"}, "method": {"name": "r²SCAN+rVV10 supercell at one k-point, searched from several starting structures in PBEsol, relaxed in VASP, given its energies by single points in our DFT code, corrected for its size, and set against HSE06's band edges", "program": "VASP 6.6.1 for the supercells' structures, with our DFT code for their energies, our DFT code for the band edges and the permittivity, and pydefect 0.10.1 for the correction", "known_error": "Twenty donors' levels were 0.15 eV from measured ones on average, but the seven deeper than 0.1 eV were 0.4 off and the worst 1.4; formation energies were 0.5 eV off for Schottky and Frenkel pairs, nearly all in halides, and a like calculation of neutral oxygen vacancies was 0.8 eV off. All those tests but the oxygen vacancies' had VASP's energies for the supercells, and not our DFT code's. The cells weren't relaxed again in our DFT code, which would usually change the energies only slightly. A capture's relaxation and emission peak are more sensitive to that."}, "notes": ["Charges from +1 to −1 were calculated, in a supercell of 162 atoms whose images lie 10.8 Å apart. There, at one mean-value k-point, away from Γ, VASP relaxed 14 defect structures with PBEsol, and then, with r²SCAN+rVV10, the best at each charge that the defect held. A relaxation stops, often at its first step in the second functional, once it is predicted to gain under 4 meV more in the first or 8 meV in the second, and that gain is counted. One that runs out of steps may have up to 50 meV left. The size correction (after Kumagai and Oba) uses a static permittivity of 25 to 31 by axis.", "Where W has a partly filled d or f shell, its levels are less sure, since r²SCAN misplaces such a shell.", "Each charge's spin was chosen at a k-point that splits degenerate levels, and in PBEsol unless another came close there, so a higher one may be the true one. Only the nearest neighbours are listed, so longer bonds may be left out. In such a compound of Ta, HSE06's gap may be too wide as well as too narrow, and the levels' depths err with it. The edges' error also passes into the formation energies of charged states, and of those with a shallow or localised carrier.", "Spin–orbit coupling is left out, though it is strong in the 5d shell of W, so any level or spin that involves that shell is less sure.", "The remaining notes are on the crystal's structure and ground state.", "In a wide-gap oxide of Ti, V, Nb, Ta, Mo or W, the gap in r²SCAN+rVV10 is typically 0 to 15% below the measured edge of absorption, by our tests."], "caution": "Some of these results are doubtful; see the notes after them.", "structure": {"cell": {"a": 6.228, "c": 20.575}, "sites": [["Ta", "12i", 0.0015, 0.3615, 0.1588], ["Te", "4f", "1/3", "2/3", 0.5123], ["O", "4f", "1/3", "2/3", 0.1384], ["O", "4f", "1/3", "2/3", 0.6672], ["O", "6h", 0.036, 0.415, 0.25], ["O", "12i", 0.0007, 0.7536, 0.1567], ["O", "12i", 0.057, 0.6324, 0.561]], "relaxed_in": "r²SCAN+rVV10", "starting_structure": "a guess, made by putting other elements into another crystal's structure, and relaxing or resizing it with learned potentials"}, "values": {"host_band_gap_eV": 4.33, "stable_charges": [1, 0, -1], "transition_levels": [{"charges": "+1/0", "above_valence_band_eV": 3.27, "below_conduction_band_eV": 1.06}, {"charges": "0/-1", "above_valence_band_eV": 3.76, "below_conduction_band_eV": 0.57}], "formation_energy_with_fermi_level_at_valence_band_top_eV": {"+1": -2.07, "0": 1.2, "-1": 4.97}, "formation_energy_with_fermi_level_in_mid_gap_eV": 0.1, "growth_for_these_energies": {"favours_the_defect": "most", "chemical_potentials_from_elements_at_0_K_eV": {"W": -4.22, "Ta": -6.73}, "in_equilibrium_with": ["elemental Te", "solid Ta₂Te₄O₁₃ (structure by analogy)", "solid WO₃ from the Materials Project"]}, "unpaired_electrons": {"+1": 0, "0": 1, "-1": 2}, "capture_of_a_carrier": {"charge_before": 0, "captures": "hole", "zero_phonon_line_eV": 3.27, "relaxation_energy_eV": 0.69, "mean_phonon_energy_meV": 92, "huang_rhys_factor": null, "classical_barrier_to_nonradiative_capture_eV": 2.42, "emission_peak_if_radiative_eV": 2.58, "emission_width_at_300_K_eV": 0.61}}, "ground_state": {"method": "r²SCAN+rVV10", "program": "our DFT code", "energy_above_hull_meV_per_atom": 0, "magnetic_order": "none"}, "notes_on_the_results": {"notes": ["Aligned by the mean electrostatic potential, HSE06's valence-band top lies 0.56 eV below r²SCAN+rVV10's, and its conduction-band bottom 0.33 eV above r²SCAN+rVV10's, whose gap is 3.44 eV with the supercell's settings. These values leave out spin–orbit coupling, which narrows the ground state's gap by 0.05 eV. Unless it is said below, a deep level stays put while those edges move, so its depth changes by that edge's shift.", "The formation energies and levels are from single points in our DFT code with r²SCAN+rVV10, at the same k-point, on the structures that VASP relaxed: the perfect cell's and the defect's at charges of +1, 0 and −1. The elements' energies are our DFT code's too, as the chemical potentials are. The structures, the spins, the orbitals that decide which states count and the relaxation that follows a capture are VASP's. So are r²SCAN's own gap and band edges above, and the energy by which the perfect crystal traps a carrier, which therefore compares only roughly with the energies here.", "At a charge of +1, it has 6 O at 1.82 to 2.01 Å, where Ta had 6 O at 1.90 to 2.05 Å. At a charge of 0, with one unpaired electron and 70% of the atoms' spin on one W, it has 6 O at 1.80 to 2.04 Å, where Ta had 6 O at 1.90 to 2.05 Å. At a charge of −1, with two unpaired electrons and 68% of the atoms' spin on one W, it has 7 O at 1.94 to 2.29 Å, where Ta had 7 O at 1.90 to 2.45 Å.", "At a charge of 0 the defect can capture a hole from the valence-band top, which frees 3.27 eV. The atoms then move, by 3.4 amu^½ Å in mass-weighted distance, and give 0.69 eV to phonons, so the emission peaks at 2.58 eV. Of that relaxation, 0.19 eV is the correction for the cell's size, mostly for the ions' polarisation beyond it. The motion and its forces are only those within the cell. By the forces that set off that motion, the phonons' mean energy is 92 meV, and so the Huang–Rhys factor is 7.5. That makes the band 0.59 eV wide at half its height in the cold, and 0.61 eV at 300 K. The two states' parabolas cross 2.4 eV up, which is the classical barrier to capture without light. Any error in HSE06's gap passes into these energies. Stiff modes rule the phonons' mean energy, and far softer ones the atoms' motion, so that Huang–Rhys factor can't be trusted. This isn't the light of a transition within W's own d or f shells, which wasn't calculated. The hole is taken from its band's edge, though by this method it first traps itself in this crystal, by 0.63 eV, which would lower the zero-phonon line by as much. In our tests in GaN, this method's emission peaks were 0.15 to 0.9 eV too low.", "O₂ is taken as no richer than at 1000 K and 1 bar, and all else is at 0 K. With the Fermi level less than 2.07 eV above the valence-band top its energy is below zero, so it would form until it had pushed the Fermi level back."]}, "run_times": {"this_property": ["Our DFT code, r²SCAN single point, 2 runs (54 atoms): 13 s (32 k-points) and 17 s (72 k-points) on 16 vCPUs.", "Our DFT code, r²SCAN single point with band energies, 4 runs (54 atoms): from 15 s (50 k-points, bands at 4 k-points) to 25 s (32 k-points, bands at 25 k-points) on 16 vCPUs (AMD EPYC), summing to 86 s.", "Our DFT code, HSE06 single point with band energies (54 atoms, 9 k-points, bands at 3 k-points): 2.7 min on 32 vCPUs (AMD EPYC).", "Our DFT code, r²SCAN DFPT Γ-point phonons, permittivity and Born charges with their ground state (54 atoms, 32 k-points, further k-points of its own for the field's response): 5.2 min on 16 vCPUs (AMD EPYC).", "pydefect, finite-size charge corrections, 14 runs: 2 to 3 s each on 4 vCPUs, summing to 37 s.", "Our DFT code, r²SCAN+rVV10 single point, 3 runs (162 atoms, 1 k-point): from 2.6 min (spin-polarised, charged cell) to 3.2 min on 4 vCPUs (Intel Xeon), summing to 8.6 min.", "Our DFT code, r²SCAN+rVV10 single point (162 atoms, 1 k-point, spin-polarised): 2.9 min on 16 vCPUs (Intel Xeon).", "Our DFT code, r²SCAN+rVV10 single point with band energies (54 atoms, 50 k-points, bands at 4 k-points): 2.8 min on 4 vCPUs (Intel Xeon).", "Its runs, timed or not, include those on the perfect crystal, and any on an element, but not those behind its hull of competing phases."]}}